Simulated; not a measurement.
{"formula": "Ti6In2C", "space_group": "Fm-3m", "property": "electric field gradients and quadrupole couplings", "method": {"name": "r²SCAN", "program": "dft", "known_error": "In our tests on 74 crystals, none a known magnet or with a U, 83 quadrupole couplings lay typically 10% from the measured ones, but small ones can be far off, and in four salts with nearly degenerate d orbitals Fe's Mössbauer splittings were mostly 1.6 to 3 times too large."}, "notes": ["The gradients are for atoms at rest. Vzz is the tensor's principal value of largest size. A coupling is the size of eQVzz/h, for the isotope's tabulated quadrupole moment Q (Stone, IAEA, INDC(NDS)-0833, 2021).", "Spin–orbit coupling is left out, which can move the gradients at and beside In. In our tests it moved some heavy elements' by next to nothing, and Bi's in Bi₂Se₃ by over half.", "The gradients are those of the magnetic state, whose order, uneven filling of the orbitals or slight distortion can give a site a gradient or an asymmetry that the structure's symmetry forbids. Where it makes a site's atoms differ, the largest is given. An NQR line leaves out the hyperfine field of that order, which would split it.", "The remaining notes are on the crystal's structure and ground state.", "r²SCAN can give a metal moments that are too large, or that the real one lacks, and can choose the wrong order."], "structure": {"cell": {"a": 8.427}, "sites": [["Ti", "24e", 0.2524, 0, 0], ["In", "8c", 0.25, 0.25, 0.25], ["C", "4a", 0, 0, 0]], "relaxed_in": "r²SCAN", "starting_structure": "a calculated one from the Alexandria database"}, "values": {"sites": {"Ti": {"Vzz_1e21_V_per_m2": -6.88, "asymmetry": 0.0, "Vzz_axis": "along ⟨100⟩ (towards a neighbouring C)", "isotope": "49Ti", "quadrupole_coupling_size_MHz": 41.1, "highest_NQR_line_MHz": 8.81}, "In": {"Vzz_1e21_V_per_m2": 0.0}, "C": {"Vzz_1e21_V_per_m2": 0.0}}}, "ground_state": {"method": "r²SCAN", "program": "dft", "energy_above_hull_meV_per_atom": 30, "magnetic_order": "ferromagnetic"}, "notes_on_the_results": {"notes": ["Among the atoms of Ti, Vzz lies along 3 different directions."]}, "run_times": {"this_property": ["r²SCAN single point with electric field gradients (9 atoms, 14×14×14 k-mesh, spin-polarised): 29 s on 16 vCPUs (AMD EPYC).", "r²SCAN single point with electric field gradients (9 atoms, 11×11×11 k-mesh, spin-polarised): 47 s on 4 vCPUs (AMD EPYC).", "Together these used 11 vCPU-minutes."]}}